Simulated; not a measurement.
{"formula": "La4In3Ge", "space_group": "Pmm2", "property": "magnetic ground state among collinear orders", "method": {"name": "r²SCAN", "program": "dft", "known_error": "On metals with no moment on V to Ni or in an f shell in our tests, it told rightly whether a magnet has a net moment or is an antiferromagnet in 4 of 7, gave moments to 7 of 18 that have no magnetic order, and made weak magnets' moments several times too large. Its competing phases and elements may have used any of our builds. Put on one zero, their energies agreed within 0.13 meV per atom in nine of ten, but about one magnetic run in fifty ended in another state."}, "notes": ["The moments are spins alone, and a site's is that within a sphere whose radius is about 0.4 of its atom's shortest bond.", "A label such as La1 counts that element's sites, in the structure's order.", "r²SCAN can give a metal moments that are too large, or that the real one lacks, and can choose the wrong order."], "caution": "Some of these results are doubtful; see the notes after them.", "structure": {"cell": {"a": 4.446, "b": 4.763, "c": 11.942}, "sites": [["La", "1a", 0, 0, 0], ["La", "1b", 0, 0.5, 0.4981], ["La", "1c", 0.5, 0, 0.2693], ["La", "1d", 0.5, 0.5, 0.7878], ["In", "1a", 0, 0, 0.7161], ["In", "1b", 0, 0.5, 0.2087], ["In", "1c", 0.5, 0, 0.5593], ["Ge", "1d", 0.5, 0.5, 0.0604]], "relaxed_in": "r²SCAN", "starting_structure": "a calculated one from the Alexandria database"}, "values": {"magnetic_order": "antiferromagnetic", "kind_of_order_is_decided_in_this_method": false, "net_moment_μB_per_formula_unit": 0.0, "site_moments_μB": {"La1": [0.19, -0.19], "La2": [0.06, -0.06], "La3": [0.11, -0.11], "La4": [0.16, -0.16]}, "list_of_orders": [{"order": "parallel spins", "energy_meV_per_magnetic_atom": 0}, {"order": "the ground state's order (spins opposed in none of the La4–La4 pairs at 4.45 Å and all of the La3–La4 pairs at 6.59 Å)", "energy_meV_per_magnetic_atom": 1.6}, {"order": "parallel spins (0.1 μB on La)", "energy_meV_per_magnetic_atom": 10.1}]}, "ground_state": {"method": "r²SCAN", "program": "dft", "energy_above_hull_meV_per_atom": 42}, "notes_on_the_results": {"notes": ["By their coarse meshes of k-points, the list's energies can be several meV off.", "The magnetic order is undecided, since the lowest states are too close to rank with confidence. One of them has a net moment of 1.7 μB per formula unit, and the values are for another. Spins are parallel out to 6.52 Å, and opposed in all of the La3–La4 pairs at 6.63 Å and in none of the La1–La3 pairs at 7.40 Å. The spins form (001) layers 2.5 to 6.2 Å apart, three up and three down.", "This is the lowest state found from 12 collinear starts. The list's distances and energies, per magnetic atom, are from rougher runs with fewer k-points, on the structure relaxed from parallel spins. With the two compared states relaxed and with the full k-points, this state lies 1.0 meV per magnetic atom below parallel spins. The list leaves out further states, from +15.5 up. The atoms that count as magnetic here are 3/4 of the La."]}}